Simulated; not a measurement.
{"material": "amorphous Hf₅₃Sc₄₇ oxide", "nominal_atomic_percent": {"Hf": 19.17, "O": 63.83, "Sc": 17.0}, "how_its_cells_were_made": "The learned potential PET-MAD-S 1.6 cooled 6 melts of about 100 atoms (starting temperature 3900 to 4500 K) at 86 to 290 K/ps, with its pressure corrected to DFT's, to 45% of their starting temperature, and then to 300 K in a few ps. VASP, in r²SCAN+rVV10 without spin, then relaxed each glass's atoms and volume at 0 K. Springs kept the hot anions from pairing. So fast a quench leaves more disorder than a real glass has, and the composition may really crystallise or unmix.", "cell": "Number 3 of 6. One cell's values scatter about the glass's.", "atoms_in_the_cell": {"Hf": 19, "O": 62, "Sc": 16}, "structure": {"method": "A learned potential's quench, last relaxed in r²SCAN+rVV10 by our DFT code.", "cubic_cell_side_angstrom": 10.458, "positions_angstrom": {"Hf": [[10.06, 2.72, 8.15], [2.14, 8.11, 9.37], [1.95, 8.63, 5.52], [9.46, 3.19, 4.49], [5.64, 3.38, 4.24], [5.27, 2.27, 7.95], [0.88, 5.84, 4.68], [8.01, 1.04, 2.4], [2.1, 0.46, 8.16], [4.73, 0.08, 3.88], [9.92, 5.9, 7.57], [4.61, 9.46, 0.39], [10.2, 9.0, 2.45], [5.18, 5.44, 1.17], [6.67, 7.2, 9.15], [6.92, 8.27, 2.16], [9.57, 9.31, 8.19], [7.26, 0.62, 9.67], [2.45, 4.26, 9.4]], "O": [[2.99, 10.0, 9.86], [3.83, 5.94, 2.6], [9.17, 0.8, 8.75], [5.02, 8.74, 2.94], [8.91, 5.06, 1.07], [3.83, 0.94, 7.21], [8.71, 4.25, 7.94], [0.8, 4.44, 8.21], [6.93, 2.64, 8.92], [1.68, 2.11, 9.34], [5.29, 8.81, 8.97], [3.84, 2.32, 4.29], [6.29, 1.45, 3.6], [6.43, 0.47, 7.72], [1.3, 5.29, 0.49], [8.15, 9.45, 3.29], [8.71, 7.62, 1.53], [1.15, 1.87, 6.94], [2.86, 8.89, 7.58], [6.88, 7.3, 4.69], [0.8, 9.85, 6.86], [0.77, 7.93, 1.0], [4.02, 3.88, 0.2], [9.95, 4.82, 5.77], [9.12, 2.71, 2.5], [8.5, 7.14, 6.76], [7.92, 8.96, 9.23], [8.72, 9.9, 6.4], [5.12, 1.03, 9.84], [0.94, 2.22, 4.45], [0.04, 4.69, 3.24], [3.72, 3.71, 7.69], [9.32, 0.05, 1.2], [1.82, 7.41, 3.71], [6.6, 9.99, 1.04], [8.52, 6.26, 9.24], [5.19, 5.15, 5.19], [3.78, 7.53, 5.65], [5.82, 6.41, 7.47], [0.71, 9.84, 9.39], [3.35, 7.72, 0.51], [2.89, 10.24, 4.61], [9.71, 2.89, 10.17], [9.61, 7.05, 3.87], [6.51, 6.23, 2.52], [8.76, 1.2, 4.33], [5.83, 9.95, 5.43], [2.92, 6.17, 8.68], [5.63, 3.78, 2.26], [2.43, 4.82, 5.49], [0.82, 7.08, 6.28], [4.07, 0.67, 1.95], [7.12, 2.01, 0.83], [1.5, 2.41, 1.51], [5.83, 7.55, 0.54], [7.66, 4.31, 4.39], [6.26, 5.29, 9.95], [1.21, 10.34, 2.06], [0.22, 7.45, 8.82], [9.13, 2.21, 6.37], [6.07, 2.61, 6.13], [0.17, 9.4, 4.44]], "Sc": [[4.88, 6.91, 4.06], [4.86, 9.55, 7.18], [2.16, 1.34, 2.98], [7.08, 5.79, 5.99], [2.54, 2.86, 5.81], [10.37, 0.66, 5.57], [7.33, 0.92, 5.89], [2.2, 6.74, 1.81], [3.88, 5.8, 6.87], [5.05, 2.23, 1.01], [8.45, 5.7, 2.9], [8.61, 8.35, 5.07], [0.04, 3.76, 1.4], [7.95, 4.15, 9.85], [9.87, 6.65, 0.2], [0.56, 0.94, 0.38]]}}, "density": {"method": "The volume that VASP's r²SCAN+rVV10 gave after the learned potential's quench.", "known_error": "It was 4% from the measured density (root mean square) in 45 oxide glasses and dense films.", "g_per_cm3": 7.41}, "thermal_conductivity": {"method": "Calculated by the harmonic theory of Allen and Feldman, in r²SCAN+rVV10 without spin, by our plane-wave PAW DFT code. That relaxed the cell's atoms again at its volume, to 0.003 eV/Å, and found its force constants by perturbation theory, at 500 eV and Γ. They were interpolated to 4×4×4 wavevectors, with the long-ranged forces of the Born charges. A mode's diffusivity sums its couplings to the others by the heat flux, and we gave that sum's delta function a Gaussian's standard deviation of 1.2 meV, which is four spacings of the lower half of the modes. The modes have Bose–Einstein statistics, and the structure is frozen at every temperature. Anharmonicity, the long free paths of sound waves, any electrons' heat and a film's interfaces are left out.", "known_error": "It usually reads low, and it failed its check on films. For about 55 bulk oxide glasses at room temperature, it gave a median 0.8 of the measured value, and 0.65 to 1.1 for eight in ten. About a quarter of those were measured as diffusivities, which we multiplied by our own heat capacities. For 19 oxide and nitride films the median was 0.8 too, but that range was 0.5 to 1.6, and it predicted the changes between one laboratory's films no better than assuming none. In–Zn and In–Ga–Zn oxides read 0.45 to 0.75, and no oxide of Hf or Zr could be checked. Other temperatures are nearly unchecked, and the cold values can be much lower still, as Si₃N₄'s was at 100 K.", "at_300_k_w_per_m_k": 0.945, "along_x_y_and_z_at_300_k_w_per_m_k": [0.941, 0.944, 0.951], "by_temperature_w_per_m_k": {"100 K": 0.428, "150 K": 0.623, "200 K": 0.769, "250 K": 0.873, "300 K": 0.945, "400 K": 1.03, "500 K": 1.08, "600 K": 1.11}}, "dielectric_response": {"method": "Perturbation theory in r²SCAN+rVV10 by our DFT code, on a shifted 2×2×2 mesh, with the ions' part from the harmonic modes at Γ. One soft mode can dominate that part in a cell.", "known_error": "These weren't themselves checked against measurements. In 356 oxide cells both constants were a median 2% above those of a method in VASP, whose static constant erred by about 25% against measured oxides. That one was 1.6 to 1.8 times too high for five of nine films with much La or Zr, and only 0.4 to 0.6 of the four highest measured constants, those of Nb₂O₅, SrTa₂O₆, LaLuO₃ and a bismuth borate.", "electronic_dielectric_constant": 4.51, "static_dielectric_constant": 22.4, "mean_born_charges_e": {"Hf": 5.08, "O": -2.54, "Sc": 3.81}}, "notes_on_the_results": {"remarks": ["2 of the 6 melts showed Bragg peaks at first, and ended amorphous only when cooled again, faster."]}, "run_times": ["r²SCAN+rVV10 relaxation, perturbation theory with a field and Allen–Feldman sums in our DFT code (97 atoms): 720 s on 16 vCPUs (AMD EPYC)."]}